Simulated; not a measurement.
{"formula": "La2MgIr4As3", "space_group": "P-4m2", "property": "plasma frequency and Fermi velocity", "method": {"name": "r²SCAN", "program": "The DFT code and BoltzTraP2 26.3.1", "known_error": "In our tests on 28 metals, its plasma frequencies missed the measured ones by 13% in the median and were mostly too high, most of all in the magnets Fe and FeSn, at 1.7 and 2.6 times the measured."}, "notes": ["BoltzTraP2 interpolated the bands from 115 irreducible k-points. The sums over the Fermi surface are at 300 K, without spin–orbit coupling. The plasma frequency is Drude's, unscreened. All electrons are taken to have one mean free path λ, which isn't calculated. Correlations that make electrons heavier are left out."], "structure": {"cell": {"a": 4.156, "c": 10.873}, "sites": [["La", "2g", 0, 0.5, 0.252], ["Mg", "1a", 0, 0, 0], ["Ir", "1c", 0.5, 0.5, 0.5], ["Ir", "1d", 0, 0, 0.5], ["Ir", "2g", 0, 0.5, 0.8524], ["As", "1b", 0.5, 0.5, 0], ["As", "2g", 0, 0.5, 0.6304]], "relaxed_in": "r²SCAN", "starting_structure": "a calculated one from the Alexandria database"}, "values": {"plasma_frequency_eV": 3.01, "rms_fermi_velocity_1e5_m_per_s": 4.33, "resistivity_times_mean_free_path_1e-16_ohm_m2": 24.9, "lowest_plasma_frequency_eV": 2.99, "highest_plasma_frequency_eV": 3.02, "resistivity_times_mean_free_path_along_best_axis_1e-16_ohm_m2": 24.5, "resistivity_times_mean_free_path_along_worst_axis_1e-16_ohm_m2": 25.6}, "ground_state": {"method": "r²SCAN", "program": "dft", "energy_above_hull_meV_per_atom": 83, "magnetic_order": "none"}, "notes_on_the_results": {"notes": ["The plasma frequency is 3.02 eV in the ab plane and 2.99 along c, with a root mean square of 3.01. On their own k-mesh, these sums have 0.35 states per eV and atom at the Fermi level.", "The resistivity times λ is 24.5 × 10⁻¹⁶ Ω m² in the ab plane and 25.6 along c, with a harmonic mean of 24.9."]}, "run_times": {"this_property": ["r²SCAN single point with band energies (10 atoms, 256 k-points, bands at 50 k-points): 25 s on 4 vCPUs (AMD EPYC).", "r²SCAN single point with band energies, 2 runs (10 atoms, 256 k-points): 13 s (bands at 115 k-points) and 22 s (bands at 320 k-points) on 16 vCPUs (AMD EPYC).", "BoltzTraP2, band interpolation and Boltzmann transport, 2 runs (10 atoms, 6 bands): 3 s (50 irreducible k-points) and 3 s (115 irreducible k-points) on 4 vCPUs (AMD EPYC).", "Together these used 11 vCPU-minutes."]}}